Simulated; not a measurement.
{"formula": "Na2CaZnAs2", "space_group": "Pmc2_1", "property": "relaxed structure and formation energy", "method": {"name": "r²SCAN", "program": "dft", "known_error": "On compounds other than oxides and halides in our tests, it missed measured formation enthalpies by 0.06 eV per atom and volumes by 1.6% on average. Its competing phases and elements may have used any of our builds. Put on one zero, their energies agreed within 0.13 meV per atom in nine of ten, but about one magnetic run in fifty ended in another state."}, "notes": ["A learned potential took the relaxation's first steps, and DFT finished it. No distortion of lower symmetry was looked for, except any that an order of spins or orbitals brings, so the crystal may be unstable against one.", "The hull is built from a list of measured and predicted phases of these elements, in the same method. Most of those were relaxed by a learned potential and then loosely by DFT, which in a few left the potential's cell as it was.", "A label such as Na1 counts that element's sites, in the structure's order.", "Our list of phases has no other structure of this formula, so none was compared."], "structure": {"cell": {"a": 4.299, "b": 8.375, "c": 7.299}, "sites": [["Na", "2a", 0, 0.1624, 0], ["Na", "2b", 0.5, 0.0844, 0.3259], ["Ca", "2a", 0, 0.4469, 0.3575], ["Zn", "2b", 0.5, 0.3176, 0.7004], ["As", "2a", 0, 0.1727, 0.6104], ["As", "2b", 0.5, 0.3846, 0.0696]], "relaxed_in": "r²SCAN", "before_relaxation": {"source": "a calculated one from the Alexandria database", "space_group": "Pmc2_1", "cell": {"a": 4.336, "b": 8.482, "c": 7.357}, "sites": [["Na", "2a", 0, 0.1628, 0], ["Na", "2b", 0.5, 0.0854, 0.3247], ["Ca", "2a", 0, 0.4468, 0.3584], ["Zn", "2b", 0.5, 0.3172, 0.7012], ["As", "2a", 0, 0.1723, 0.609], ["As", "2b", 0.5, 0.3855, 0.0703]]}}, "values": {"formation_energy_eV_per_atom": -0.836, "energy_above_hull_meV_per_atom": 0, "cohesive_energy_eV_per_atom": 2.74, "band_gap_eV": 0.73, "gap_is_direct": true, "least_direct_gap_eV": 0.73, "density_g_per_cm3": 3.81, "volume_Å3_per_atom": 21.9, "magnetic_order": "none", "dimensions_of_bonding": 3, "is_polar": true, "nearest_neighbours_Å": {"Zn–As": 2.55, "Na–As": 2.85, "Ca–As": 2.95}, "neighbours": {"Na1": "4 As (1 at 2.85, 2 at 2.89 and 1 at 2.92 Å) [NaAs₄, with angles of 96, 99, 108 and 125°]", "Na2": "5 As (2 at 3.08, 1 at 3.13 and 2 at 3.43 Å), 4 Na (2 at 3.24 and 2 at 3.27 Å) and 1 Zn at 3.36 Å", "Ca": "5 As (1 at 2.95, 2 at 3.00 and 2 at 3.05 Å) and 2 Zn at 3.13 Å [1 more As at 3.66 Å]", "Zn": "4 As (2 at 2.55, 1 at 2.67 and 1 at 2.75 Å) and 2 Ca at 3.13 Å [ZnAs₄ tetrahedron, angles 99 to 115°]", "As1": "2 Zn at 2.55 Å (115° apart), 6 Na at 2.85 to 3.43 Å and 1 Ca at 2.95 Å", "As2": "2 Zn at 2.67 and 2.75 Å, 3 Na (2 at 2.89 and 1 at 3.13 Å) and 4 Ca (2 at 3.00 and 2 at 3.05 Å)"}, "shortest_distances_of_other_pairs_Å": {"Na–Zn": 3.33, "Na–Ca": 3.43, "Ca–Ca": 3.76}, "lowest_mixture_of_other_formulas": [{"formula": "Na4ZnAs2", "space_group": "R-3m", "share_of_atoms": 0.583, "formation_energy_eV_per_atom": -0.55, "structure_is_by_analogy": true}, {"formula": "Ca2ZnAs2", "space_group": "Cmc2_1", "share_of_atoms": 0.417, "formation_energy_eV_per_atom": -1.163, "structure_is_by_analogy": true}], "energy_above_that_mixture_meV_per_atom": -30}, "notes_on_the_results": {"notes": ["Through its 4 As, Na1 shares edges with 4 Na, 2 Ca and 2 Zn, and corners with 6 Na (Na–As–Na 96 to 132°), 6 Ca and 4 Zn. Through its 5 As, Na2 shares edges with 8 Na, 2 Ca and 2 Zn, and corners with 6 Na (Na–As–Na 127 to 132°), 4 Ca and 6 Zn. Through its 5 As, Ca shares edges with 4 Na, 4 Ca and 4 Zn, and corners with 10 Na, 4 Ca (Ca–As–Ca 141°) and 2 Zn. Through its 4 As, Zn shares edges with 4 Na and 4 Ca, and corners with 10 Na, 2 Ca and 4 Zn (Zn–As–Zn 115 to 123°).", "The formation energy is relative to bcc Na, fcc Ca, hcp Zn and black As (not its usual form).", "The relaxed crystal is itself among the listed phases, one from Alexandria.", "No moments survive from a start with parallel spins.", "The band gap is direct, at Γ.", "At its size, the gap in r²SCAN is typically 20 to 40% too narrow, by our tests, and can be under half the real one."]}, "run_times": {"relaxation_and_ground_state": ["The learned potential PET-MAD, first guess at the structure, which DFT may not use (12 atoms): 10 s on 4 vCPUs (Intel Xeon).", "r²SCAN single point, 3 runs (12 atoms): from 22 s (32 k-points, spin-polarised) to 33 s (192 k-points) on 4 vCPUs (Intel Xeon), summing to 83 s.", "r²SCAN relaxation (12 atoms, 72 k-points, 4 steps): 7 s on 16 vCPUs (Intel Xeon).", "r²SCAN single point with band energies (12 atoms, 90 k-points, bands at 120 k-points): 20 s on 16 vCPUs (Intel Xeon).", "r²SCAN single point with band energies (12 atoms, 90 k-points, bands at 4 k-points): 20 s on 4 vCPUs (Intel Xeon).", "Together these used 15 vCPU-minutes."]}}